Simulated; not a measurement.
{"formula": "NbCoPt2", "space_group": "P4/mmm", "property": "orbital make-up of the electronic states", "method": {"name": "r²SCAN, with Löwdin's projections of the states", "program": "our DFT code", "known_error": "In our tests on 61 crystals, our DFT code and VASP agreed within 0.05 eV on a centre and 1 point on a share nine times in ten, but another choice of orbitals often changes a share by 10 to 60% of itself, and typically moves a centre by 0.1 eV, or by 0.3 for an early metal's d and 0.7 for a metal's p."}, "notes": ["Our DFT code projects the states on free atoms' orbitals, made orthogonal by Löwdin's method, and our own script averages over energy, so counts and shares are approximate.", "A shell's centre is the mean energy of the middle 80% of its filled states, over all its element's atoms, and its marks are the means around their 10% and 90% points. Its count includes its share of the bonds, so a formally empty shell has one too.", "Energies are from the Fermi level, and states are counted down to −12 eV, or −17 for Nb 4d. A shell may have gaps between its marks, so its centre is a mean and needn't be a level. Weight in a distant band can pull a mark far out, and the centre too.", "Densities of states are of both spins, and are converged to about 5%, except beside narrow peaks and in dips. Those at the Fermi level are averaged over about 0.1 eV, so beside a steep edge they take in its tail.", "The rest of the states lies in shells that aren't named, such as most elements' outer s, or in no orbital, as between the atoms. Most metals' empty p shells aren't projected on, so their neighbours' counts and shares take in part of that weight.", "These states are calculated without spin–orbit coupling, which would split Pt 5d.", "The remaining notes are on the crystal's structure and ground state.", "r²SCAN puts the magnetic metals Cr, Fe and Co too low in energy beside many of their compounds, so one that has been made can seem unstable, most of all where that element is among its competing phases.", "r²SCAN can give a metal moments that are too large, or that the real one lacks, and can choose the wrong order."], "values": {"filled_shells": {"Nb 4d": {"electrons_per_atom": 4.2, "centre_eV": -3.67, "lower_mark_eV": -6.6, "upper_mark_eV": -0.7}, "Co 3d": {"electrons_per_atom": 7.8, "centre_eV": -2.39, "lower_mark_eV": -4.7, "upper_mark_eV": -0.8}, "Pt 5d": {"electrons_per_atom": 8.8, "centre_eV": -4.51, "lower_mark_eV": -6.5, "upper_mark_eV": -2.0}}, "states_at_the_fermi_level_per_eV_per_atom": 0.5, "mean_states_per_eV_per_atom_in_ranges_from_the_fermi_level": {"−1.5 to 0 eV": 0.72, "−0.3 to 0 eV": 0.47, "0 to 0.3 eV": 0.63, "0 to 1.5 eV": 1.18}, "shares_at_the_fermi_level_percent": {"Nb 4d": 43, "Pt 5d": 24, "Co 3d": 23, "the rest": 10}, "states_at_the_fermi_level_per_eV_per_atom_of_its_element": {"Nb 4d": 0.86, "Co 3d": 0.46, "Pt 5d": 0.24}}, "structure": {"cell": {"a": 3.857, "c": 3.935}, "sites": [["Nb", "1a", 0, 0, 0], ["Co", "1c", 0.5, 0.5, 0], ["Pt", "2e", 0, 0.5, 0.5]], "relaxed_in": "r²SCAN", "starting_structure": "a calculated one from the Alexandria database"}, "ground_state": {"method": "r²SCAN", "program": "our DFT code", "energy_above_hull_meV_per_atom": 111, "magnetic_order": "antiferromagnetic"}, "notes_on_the_results": {"notes": ["Within 1.5 eV of the Fermi level the density of states, per eV and atom and averaged over about 0.1 eV, is highest (1.77) at +1.00 eV. Within 1.5 eV of the Fermi level it is lowest (0.47) at −0.15 eV."]}, "run_times": {"this_property": ["Our DFT code, r²SCAN single point with density of states (8 atoms, 9×9×9 k-mesh, 17×17×17 k-mesh for the density of states, spin-polarised): 35 s on 16 vCPUs (Intel Xeon)."]}}